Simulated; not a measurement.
{"formula": "CaB2C", "space_group": "P4_2/mbc", "property": "plasma frequency and Fermi velocity", "method": {"name": "r²SCAN", "program": "The DFT code and BoltzTraP2 26.3.1", "known_error": "In our tests on 28 metals, its plasma frequencies missed the measured ones by 13% in the median and were mostly too high, most of all in the magnets Fe and FeSn, at 1.7 and 2.6 times the measured."}, "notes": ["BoltzTraP2 interpolated the bands from 7140 irreducible k-points. The sums over the Fermi surface are at 300 K, without spin–orbit coupling. The plasma frequency is Drude's, unscreened. All electrons are taken to have one mean free path λ, which isn't calculated. Correlations that make electrons heavier are left out."], "values": {"plasma_frequency_eV": 2.15, "rms_fermi_velocity_1e5_m_per_s": 2.79, "resistivity_times_mean_free_path_1e-16_ohm_m2": 34.4, "lowest_plasma_frequency_eV": 1.43, "highest_plasma_frequency_eV": 2.42, "resistivity_times_mean_free_path_along_best_axis_1e-16_ohm_m2": 26.9, "resistivity_times_mean_free_path_along_worst_axis_1e-16_ohm_m2": 78.5}, "structure": {"cell": {"a": 6.757, "c": 7.749}, "sites": [["Ca", "8g", 0.1853, 0.6853, 0.25], ["B", "8h", 0.0352, 0.1502, 0], ["B", "8h", 0.0977, 0.4045, 0], ["C", "8h", 0.1766, 0.959, 0]], "relaxed_in": "r²SCAN", "starting_structure": "a calculated one from the Alexandria database"}, "ground_state": {"method": "r²SCAN", "program": "dft", "energy_above_hull_meV_per_atom": 68, "magnetic_order": "none"}, "notes_on_the_results": {"notes": ["The plasma frequency is 2.42 eV in the ab plane and 1.43 along c, with a root mean square of 2.15. On their own k-mesh, these sums have 0.25 states per eV and atom at the Fermi level.", "The resistivity times λ is 26.9 × 10⁻¹⁶ Ω m² in the ab plane and 78.5 along c, with a harmonic mean of 34.4."]}, "run_times": {"this_property": ["r²SCAN single point with band energies, 20 runs (32 atoms, 128 k-points): from 11 s (bands at 30 k-points) to 69 s (bands at 1,190 k-points) on 16 vCPUs (AMD EPYC), summing to 13 min.", "BoltzTraP2, band interpolation and Boltzmann transport, 6 runs (32 atoms, 8 bands): from 3 s (30 irreducible k-points) to 61 s (2,625 irreducible k-points) on 4 vCPUs (AMD EPYC), summing to 86 s.", "BoltzTraP2, band interpolation and Boltzmann transport (32 atoms, 8 bands, 7,140 irreducible k-points): 4.3 min on 32 vCPUs (Intel Xeon).", "Together these used 5.9 vCPU-hours."]}}